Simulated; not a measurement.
{"title": "The binding of Ru–S pairs in Mo", "host": {"structure": "body-centred cubic", "space_group": "Im-3m (229)", "sites_in_the_supercell": 108, "its_shortest_side_Å": 13.4}, "method": "Plane-wave PAW DFT in VASP 6.6.1, at 0 K and with no zero-point energy, in one periodic supercell of the ideal crystal. The learned potential PET-MAD proposed starts, and r²SCAN relaxed them. PBEsol and RPBE are single points on those structures, scaled to each one's own volume, and might themselves prefer others. All three share r²SCAN's corrections for a denser k-mesh and for elastic images. Relaxations were at a fixed lattice, at 420 eV on a 2×2×2 Γ-centred mesh. The pairs' began shaken, and any symmetry that they nearly ended with was then made exact. The guests' values are from final single points at 500 eV, on a 3×3×3 Γ-centred mesh, with Gaussian smearing of 0.2 eV extrapolated to none. The denser mesh is 5×5×5 Γ-centred, with r²SCAN's density held, so VASP warns of its stress and forces, which aren't used. The potential relaxed 24 placings of the pair, and r²SCAN 4 of those: the nearest few, and the potential's lowest. So a lower form, or a bound one further apart, can have been missed. Sites are compared without the correction for images, with a replaced atom going to the bulk. Alone, Ru was first relaxed without spin, and then given a starting moment in the final point. No lone moment over 0.15 μB lasted, and the pairs ran without spin. A run with spin began with a few cycles of PBEsol+U, which aren't meant to converge, so that its moments started full. No value has a U.", "definitions": "A binding energy is the total energy of the two lone guests' cells, less that of the pair's cell and the perfect one, so it's positive where they attract. It's corrected for each cell's elastic energy with its periodic images, by point dipoles in an anisotropic continuum, from r²SCAN's stresses and stiffness in all three methods. Each guest is on the site that r²SCAN found lowest for it alone, of those listed as tried, and may shift in a pair. Only the lowest place of each sort is given, and another, such as a second kind of void, can lie within 0.03 eV. The host lacks only the atoms that the guests replace. No further vacancy, antisite or third guest takes part, and nothing precipitates, though any of those may lie far lower. Spins are collinear, with no spin–orbit coupling. A relaxation volume is that by which the free crystal would swell, and a moment is that in the atom's own sphere. A guest's neighbours are the host's atoms up to 0.35 Å beyond its nearest. A lone guest's offset of under 0.1 Å from its site may only be left from a shaken start.", "lab_check": "Pairs of two substitutional guests narrowly missed one of our marks against measurements. For five first-neighbour pairs of In in Cu and Ag, measured by perturbed angular correlation (tabulated by Baumvol et al., Phys. Rev. B 22, 5115), r²SCAN's mean error is 0.032 eV, or 29% of their mean binding, where the mark was 30%. But its mean error in their differences is 78% of the mean difference, where the mark was 70%. The sign is right in those five, and in five of six others of In in Ag (measured by Sternik and Królas). The sixth, In–Mn, attracts in the lab, while r²SCAN finds next to no binding. No other host, and no non-metal guest, was checked.", "known_errors": "The cell's size is probably the largest error. Going from 108 to 256 atoms moved r²SCAN's binding energy of the closest pair by 0.004 eV (2%) for Al–Al in Cu and 0.005 (10%) for Cu–Cu in Al, but by 0.08 (48%) for Ti–O in Al, whose greatest fell by 0.06 (60%). So one of under about 0.1 eV may be the cell's, even where the methods agree. Relaxing at the coarser settings can leave 0.02 eV, which is 20% of a weak binding of 0.1 eV. In five cases, denser meshes moved r²SCAN's by up to 0.024 eV (at most 14% of a case's largest), and the other two methods', with the shared correction, by up to 0.04 (at most 42%). In two, a higher cutoff with harder datasets moved them by up to 0.008 eV (5%). Those tests moved a lone guest's relaxation volume by up to 1.3 Å³ (20%). A harder search with the same potential, from another seed, found no lower pair in 6 of 6 cases. All these tests were in Al or Cu, but for one of the self-consistent mesh in Mo. Halving the smearing moves a binding energy by 0.005 eV on average (5% of a weak one), and by up to 0.025. No second code has repeated these values.", "host's_volume_per_atom_Å³": {"r²SCAN": 15.7, "PBEsol": 15.36, "RPBE": 16.04}, "lone_guests_in_r²SCAN": {"Ru": {"site": "in place of Mo", "neighbours_Å": "8 Mo at 2.75", "off_its_site_Å": 0.0, "Bader_charge": -0.84, "moment_μB": 0.0, "relaxation_volume_Å³": -1.8, "principal_elastic_dipoles_eV": [-3.1, -3.1, -3.1]}, "S": {"site": "in place of Mo", "other_sites_tried_eV_above_it": {"between the sites": 2.58}, "neighbours_Å": "4 Mo at 2.60, 4 Mo at 2.85", "off_its_site_Å": 0.2, "Bader_charge": -1.04, "relaxation_volume_Å³": -2.4, "principal_elastic_dipoles_eV": [-4.3, -4.1, -4.1]}}, "pairs": [{"distance_Å": 2.44, "binding_energy_eV": {"r²SCAN": 0.359, "PBEsol": 0.337, "RPBE": 0.318}, "of_which_the_corrections_eV": {"for_images": 0.003, "to_the_densest_mesh": -0.048}, "r²SCAN": {"their_sites'_distance_Å": 2.73, "shared_neighbours": 3, "change_in_relaxation_volume_Å³": -0.3, "host's_largest_move_Å": 0.07, "Ru": {"neighbours_Å": "3 Mo at 2.76, 3 Mo at 2.77, 1 Mo at 2.81, 3 Mo at 3.04", "off_its_site_Å": 0.09, "Bader_charge": -0.66}, "S": {"neighbours_Å": "3 Mo at 2.61, 3 Mo at 2.79, 1 Mo at 2.95", "off_its_site_Å": 0.2, "Bader_charge": -0.97}}}, {"distance_Å": 3.0, "binding_energy_eV": {"r²SCAN": 0.375, "PBEsol": 0.326, "RPBE": 0.323}, "of_which_the_corrections_eV": {"for_images": 0.003, "to_the_densest_mesh": -0.042}, "r²SCAN": {"their_sites'_distance_Å": 2.73, "shared_neighbours": 0, "change_in_relaxation_volume_Å³": 0.0, "host's_largest_move_Å": 0.05, "Ru": {"neighbours_Å": "1 Mo at 2.67, 3 Mo at 2.72, 3 Mo at 2.76", "off_its_site_Å": 0.04, "Bader_charge": -0.76}, "S": {"neighbours_Å": "1 Mo at 2.50, 3 Mo at 2.64, 3 Mo at 2.78", "off_its_site_Å": 0.23, "Bader_charge": -1.02}}}, {"distance_Å": 3.27, "binding_energy_eV": {"r²SCAN": 0.337, "PBEsol": 0.338, "RPBE": 0.306}, "of_which_the_corrections_eV": {"for_images": 0.004, "to_the_densest_mesh": -0.032}, "r²SCAN": {"their_sites'_distance_Å": 3.15, "shared_neighbours": 4, "change_in_relaxation_volume_Å³": -0.5, "host's_largest_move_Å": 0.06, "Ru": {"neighbours_Å": "2 Mo at 2.67, 2 Mo at 2.68, 2 Mo at 2.79, 2 Mo at 2.81, 1 Mo at 2.99", "off_its_site_Å": 0.15, "Bader_charge": -0.83}, "S": {"neighbours_Å": "2 Mo at 2.58, 2 Mo at 2.67, 2 Mo at 2.73, 2 Mo at 2.84", "off_its_site_Å": 0.13, "Bader_charge": -1.05}}}, {"distance_Å": 4.65, "binding_energy_eV": {"r²SCAN": 0.037, "PBEsol": 0.036, "RPBE": 0.026}, "of_which_the_corrections_eV": {"for_images": 0.003, "to_the_densest_mesh": -0.016}, "r²SCAN": {"their_sites'_distance_Å": 4.46, "shared_neighbours": 1, "change_in_relaxation_volume_Å³": -0.1, "host's_largest_move_Å": 0.05, "Ru": {"neighbours_Å": "1 Mo at 2.74, 7 Mo at 2.75", "off_its_site_Å": 0.0, "Bader_charge": -0.82}, "S": {"neighbours_Å": "1 Mo at 2.53, 1 Mo at 2.61, 2 Mo at 2.67, 2 Mo at 2.76, 1 Mo at 2.84", "off_its_site_Å": 0.2, "Bader_charge": -1.03}}}], "greatest_binding_energy_of_these_eV": {"r²SCAN": 0.375, "PBEsol": 0.338, "RPBE": 0.323}, "the_methods'_agreement": {"the_closest_form": "attracts in r²SCAN, PBEsol and RPBE", "each_method's_lowest_form": "attracts in r²SCAN, PBEsol and RPBE", "methods_that_prefer_another_form_than_r²SCAN's_by_over_0.02_eV": "none"}, "pairing_constant": {"about": "The number of pairs over the product of the lone guests' numbers, all three counted per host atom, in a dilute solution at equilibrium. It's summed over the listed forms that bind, each by its number of orientations, and has no vibrational or magnetic entropy, so it's good only to an order of magnitude at best. It's less sure where a lone guest rattles on its site, as F does in Cu, whose 24 orientations could as well count as one. The guests may not move fast enough to reach it.", "log10_at_100_°C": {"r²SCAN": 5.6, "PBEsol": 5.4, "RPBE": 5.0}, "log10_at_400_°C": {"r²SCAN": 3.5, "PBEsol": 3.3, "RPBE": 3.2}}, "atoms_near_r²SCAN's_lowest_pair_Å": "Ru 0.00 0.00 0.00; S -1.73 1.73 -1.73; Mo -3.17 3.17 -3.17; Mo -3.16 3.16 -0.04; Mo -3.16 0.04 -3.16; Mo -0.04 3.16 -3.16; Mo 1.54 -1.54 1.54; Mo 1.55 1.62 1.55; Mo -1.62 -1.55 1.55; Mo 1.55 -1.55 -1.62; Mo -1.60 1.60 1.58; Mo 1.58 1.60 -1.60; Mo -1.60 -1.58 -1.60; Mo -0.04 3.13 -0.04; Mo -3.13 0.04 -0.04; Mo -0.04 0.04 -3.13; Mo -1.60 1.60 -4.80; Mo -1.60 4.80 -1.60; Mo -4.80 1.60 -1.60; Mo 3.12 0.02 -0.02; Mo -0.02 -3.12 -0.02; Mo -0.02 0.02 3.12", "run_times": ["a reference's energy against its size, by r²SCAN in VASP (1 atoms): 62 s on 32 vCPUs (AMD EPYC).", "a reference's energy against its size, by PBEsol in VASP (1 atoms): 46 s on 32 vCPUs (AMD EPYC).", "a reference's energy against its size, by RPBE in VASP (1 atoms): 48 s on 32 vCPUs (AMD EPYC).", "a relaxation by r²SCAN at the quick settings, in VASP, 10 runs (108 to 109 atoms): 2,053 to 15,013 s each on 32 vCPUs (AMD EPYC, Intel Xeon).", "the strained host, for its stiffness, by r²SCAN in VASP, 6 runs (1 atoms): 311 to 1,766 s each on 32 vCPUs (AMD EPYC).", "tests of the perfect cell for a distortion and a moment, by r²SCAN in VASP (108 atoms): 12,443 s on 32 vCPUs (AMD EPYC).", "a single point by r²SCAN at the final settings, and on a denser mesh with its density held, in VASP, 9 runs (108 to 109 atoms): 4,574 to 14,171 s each on 32 vCPUs (AMD EPYC, Intel Xeon).", "a search with the learned potential PET-MAD, 6 runs: 54 to 91 s each on 8 vCPUs (AMD EPYC, Intel Xeon).", "a single point by PBEsol at the final settings, in VASP, 7 runs (108 atoms): 833 to 2,910 s each on 32 vCPUs (AMD EPYC, Intel Xeon).", "a single point by RPBE at the final settings, in VASP, 7 runs (108 atoms): 1,198 to 2,747 s each on 32 vCPUs (AMD EPYC, Intel Xeon)."]}